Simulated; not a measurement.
{"reaction": "ZnMe2(CO) → ZnMe2 + CO", "what": "Loss of CO from carbonyldimethylzinc as a neutral molecule, in the gas", "ligands": {"Me": "methyl", "CO": "carbonyl"}, "about": "Each species is calculated as one uncharged molecule in vacuum, in its lowest form found, whatever its form in a real solid, liquid or vapour. Molecules are chosen to fill series, and some have never been made.", "series": ["Loss of L from ZnMe2L as a neutral molecule, in the gas", "Loss of CO from Zn(CO)Z2 as a neutral molecule, in the gas"], "method": {"program": "The DFT code, in Gaussian basis sets, with all electrons and scalar relativity (X2C).", "structures": "Shapes, conformers and spins were searched with the learned potential OrbMol-v2. The lowest few of each spin were then relaxed in PBE0-D3(BJ), which also gave the harmonic vibrations. That used x2c-TZVPPall on C and H, and the energies' basis on other atoms.", "energies": "Single points on those structures, each with a search for lower electronic states, in x2c-TZVPPall (quadruple zeta from K on) with added diffuse functions, and with no counterpoise correction. Open shells are unrestricted, and so is a singlet where that lowers it. Each species has the spin that is lowest in ωB97M-V, which is the main method. ωB97M(2) is a double hybrid.", "CCSD(T)": "On restricted Hartree–Fock orbitals, in x2c-TZVPPall, plus MP2's change on going to x2c-QZVPPall with added diffuse functions. Hf to Hg instead have cc-pwCVTZ-PP and cc-pwCVQZ-PP, with core potentials. The valence is correlated, with any shells just under it, and the rest is frozen. It isn't extrapolated to a complete basis.", "thermal_terms": "An ideal gas at 1 bar, of rigid rotors with PBE0-D3(BJ)'s unscaled harmonic vibrations. The entropy of modes under about 100 cm⁻¹ is damped by Grimme's formula. Only one conformer counts, so entropies and free energies of floppy molecules are rough. All the methods share these terms, and the spin–orbit shift.", "charges_and_bond_orders": "Intrinsic charges and spin populations come from the DFT code's own form of intrinsic atomic orbitals, and bond orders are Wiberg–Mayer indices in similar orbitals.", "spin_orbit_coupling": "Only degenerate radicals' first-order lowering is counted, from their PBE0 orbitals, or for a free atom from the DFT code's built-in PBE atom."}, "check_against_measurements": "This reaction counts as unchecked, as the check had too few cases like it. On 25 measured binding enthalpies of neutral ligands (mostly CO on transition metals, and amines and ethers on group 13), ωB97M-V is off by a mean of 13 kJ/mol (12%), and misses the marks that were set beforehand.", "check_of_the_search": "Of 139 random reactions that were searched again, with 2.5 times the effort and other random starts, 0 of 263 species and 2 of 32 saddles came out over 4 kJ/mol lower. The largest fall in a barrier was 41 kJ/mol (13%). The reaction enthalpies moved by a mean of 0.1 kJ/mol (0.04%). That leaves out 1 whose repeat hadn't ended.", "products_less_reactants": {"enthalpy_at_298_K_kJ_per_mol": {"ωB97M-V": 2.8, "PBE0-D3(BJ)": 3.5, "r²SCAN-D4": 2.4, "ωB97M(2)": 2.8, "CCSD(T)": 3.1}, "agreement": "The 5 values leave its sign open, as at least one is within 4 kJ/mol of zero. They span 1 kJ/mol.", "its_parts_kJ_per_mol": {"ωB97M-V electronic energy": 6.6, "spin–orbit shift": 0.0, "PBE0-D3(BJ) zero-point energy": -1.7, "heating to 298 K": -2.1}, "PBE0-D3(BJ)_entropy_at_298_K_J_per_mol_K": 90, "ωB97M-V_Gibbs_energy_at_1_bar_kJ_per_mol": {"298 K": -24, "500 K": -46, "700 K": -69}, "D3(BJ)_dispersion's_part_of_PBE0's_value_kJ_per_mol": 4.5}, "the_broken_bond_in_PBE0-D3(BJ)": {"ligand": "CO", "binds": "not bonded to the centre", "distances_Å": {"Zn–C": 3.172}, "bond_order": 0.0, "ligand's_intrinsic_charge_e": 0.0, "ligand's_Bader_charge_e": 0.01, "electronic_energy_to_part_the_unrelaxed_fragments_kJ_per_mol": 7, "their_relaxation_afterwards_kJ_per_mol": {"the rest": 0, "the ligand": 0}}, "ceilings_on_the_rate": {"method": "A rough ceiling, as no path was searched: the equilibrium constant, times the rate at which the two products would rejoin if every collision of hard spheres 5 Å across did so, and at most kT/h. A barrier to rejoining, a change of spin or the need to line up makes the real rate lower, perhaps by powers of ten. It's the forward rate alone, in the high-pressure limit, so a small molecule at a reactor's pressure can be far slower, and a surface far faster. The rates aren't checked against measurements, and an error of 10 kJ/mol changes one 8-fold at 300 °C. The methods share their entropies, whose error can be tenfold too, and isn't in the spread.", "200 °C": "In every method it's at the cap that kT/h sets, 10^13.0 per s, so the energies don't limit it.", "300 °C": "In every method it's at the cap that kT/h sets, 10^13.1 per s, so the energies don't limit it.", "400 °C": "In every method it's at the cap that kT/h sets, 10^13.1 per s, so the energies don't limit it."}, "species": [{"species": "ZnMe2(CO)", "name": "carbonyldimethylzinc", "formula": "C3H6OZn", "spin": "singlet", "starts_relaxed": {"by the learned potential": 32, "by DFT, until clearly higher": 2}, "in_PBE0-D3(BJ)": {"bonds_to_the_centre": [{"ligand": "Me", "count": 2, "distances_Å": {"Zn–C": 1.929}, "bond_order": 0.55, "relaxed_force_constant_N_per_m": 226, "ligand's_intrinsic_charge_e": -0.59}, {"ligand": "CO", "count": 1, "binds": "not bonded to the centre", "distances_Å": {"Zn–C": 3.172}, "bond_order": 0.0, "ligand's_intrinsic_charge_e": 0.0}], "angles_degrees": {"C–Zn–C": [178]}, "centre's_charge_e": {"intrinsic": 1.18, "Bader": 0.83}, "dipole_moment_D": 0.56, "highest_filled_level_eV": -7.07, "orbital_gap_eV": 5.98, "zero_point_energy_kJ_per_mol": 199.7, "entropy_at_298_K_J_per_mol_K": 411, "strongest_harmonic_infrared_bands_[cm⁻¹,km/mol]": [[617, 46], [714, 113], [2246, 98], [3036, 34], [3119, 60]], "atoms_Å": "Zn 0.000 0.000 0.000; C -1.823 -0.629 0.024; H -1.971 -1.373 0.812; H -2.088 -1.099 -0.927; H -2.531 0.184 0.200; C 1.801 0.689 -0.012; H 1.825 1.767 0.162; H 2.286 0.497 -0.973; H 2.407 0.213 0.764; C 1.014 -2.953 -0.556; O 1.308 -4.018 -0.757"}}, {"species": "ZnMe2", "name": "dimethylzinc", "formula": "C2H6Zn", "spin": "singlet", "starts_relaxed": {"by the learned potential": 16, "by DFT, until clearly higher": 1}, "in_PBE0-D3(BJ)": {"bonds_to_the_centre": [{"ligand": "Me", "count": 2, "distances_Å": {"Zn–C": 1.926}, "bond_order": 0.55, "relaxed_force_constant_N_per_m": 230, "ligand's_intrinsic_charge_e": -0.59}], "angles_degrees": {"C–Zn–C": [180]}, "centre's_charge_e": {"intrinsic": 1.17, "Bader": 0.82}, "dipole_moment_D": 0.0, "highest_filled_level_eV": -7.19, "orbital_gap_eV": 6.86, "zero_point_energy_kJ_per_mol": 184.7, "entropy_at_298_K_J_per_mol_K": 304, "strongest_harmonic_infrared_bands_[cm⁻¹,km/mol]": [[620, 48], [718, 102], [1207, 9], [3038, 32], [3121, 50]], "atoms_Å": "Zn 0.000 0.000 0.000; C 0.203 0.789 -1.746; H 0.843 1.673 -1.708; H 0.653 0.083 -2.448; H -0.763 1.095 -2.156; C -0.202 -0.788 1.746; H -1.200 -0.601 2.151; H -0.056 -1.871 1.712; H 0.525 -0.378 2.451"}}, {"species": "CO", "name": "carbon monoxide", "formula": "CO", "smiles": "[C-]#[O+]", "spin": "singlet"}], "notes_on_the_results": {"remarks": ["In the lowest form found, CO is only loosely held, over 1.3 times the sum of the covalent radii from the centre."]}, "run_times": ["search over shapes, conformers and spins, with the learned potential OrbMol-v2, 3 runs (2 to 11 atoms): 11 to 39 s each on 4 vCPUs (AMD EPYC, Intel Xeon).", "PBE0-D3(BJ) relaxations and vibrations, in the DFT code, 3 runs (2 to 11 atoms): 6 to 155 s each on 4 vCPUs (AMD EPYC).", "single points in four functionals, with PBE0's charges and bond orders, in the DFT code, 3 runs (2 to 11 atoms): 9 to 69 s each on 4 vCPUs (AMD EPYC).", "CCSD(T) in a triple-zeta basis, and MP2 in a quadruple-zeta one, in the DFT code (11 atoms): 48 s on 16 vCPUs (AMD EPYC).", "CCSD(T) in a triple-zeta basis, and MP2 in a quadruple-zeta one, in the DFT code (9 atoms): 18 s on 8 vCPUs (AMD EPYC).", "CCSD(T) in a triple-zeta basis, and MP2 in a quadruple-zeta one, in the DFT code (2 atoms): 3 s on 4 vCPUs (AMD EPYC).", "PBE0-D3(BJ) single points of the two unrelaxed fragments, in the DFT code (9 atoms): 7 s on 4 vCPUs (AMD EPYC)."]}